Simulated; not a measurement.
{"formula": "Zr4NSe5", "space_group": "C2/m", "property": "orbital make-up of the electronic states", "method": {"name": "r²SCAN, with Löwdin's projections of the states", "program": "our DFT code", "known_error": "In our tests on 61 crystals, our DFT code and VASP agreed within 0.05 eV on a centre and 1 point on a share nine times in ten, but another choice of orbitals often changes a share by 10 to 60% of itself, and typically moves a centre by 0.1 eV, or by 0.3 for an early metal's d and 0.7 for a metal's p."}, "notes": ["Our DFT code projects the states on free atoms' orbitals, made orthogonal by Löwdin's method, and our own script averages over energy, so counts and shares are approximate.", "A shell's centre is the mean energy of the middle 80% of its filled states, over all its element's atoms, and its marks are the means around their 10% and 90% points. Its count includes its share of the bonds, so a formally empty shell has one too.", "What a shell has below the lowest energy that is counted, as in the 2s bands of N, O and F, is left out, so its count can be short.", "Energies are from the Fermi level, and states are counted down to −12 eV. A shell may have gaps between its marks, so its centre is a mean and needn't be a level. Weight in a distant band can pull a mark far out, and the centre too.", "Densities of states are of both spins, and are converged to about 5%, except beside narrow peaks and in dips. Those at the Fermi level are averaged over about 0.1 eV, so beside a steep edge they take in its tail.", "The rest of the states lies in shells that aren't named, such as most elements' outer s, or in no orbital, as between the atoms. Most metals' empty p shells aren't projected on, so their neighbours' counts and shares take in part of that weight.", "These states are calculated without spin–orbit coupling, which would split Se 4p."], "values": {"filled_shells": {"Zr 4d": {"electrons_per_atom": 2.6, "centre_eV": -2.99, "lower_mark_eV": -5.2, "upper_mark_eV": -0.5}, "N 2p": {"electrons_per_atom": 4.1, "centre_eV": -4.96, "lower_mark_eV": -5.8, "upper_mark_eV": -3.7}, "Se 4p": {"electrons_per_atom": 4.5, "centre_eV": -3.13, "lower_mark_eV": -4.8, "upper_mark_eV": -1.3}}, "states_at_the_fermi_level_per_eV_per_atom": 0.31, "mean_states_per_eV_per_atom_in_ranges_from_the_fermi_level": {"−1.5 to 0 eV": 0.38, "−0.3 to 0 eV": 0.34, "0 to 0.3 eV": 0.25, "0 to 1.5 eV": 0.27}, "shares_at_the_fermi_level_percent": {"Zr 4d": 73, "Se 4p": 23, "N 2p": 1, "the rest": 3}, "states_at_the_fermi_level_per_eV_per_atom_of_its_element": {"Zr 4d": 0.56, "N 2p": 0.035, "Se 4p": 0.14}}, "structure": {"cell": {"a": 16.234, "b": 3.621, "c": 7.388, "beta": 102.62}, "sites": [["Zr", "4i", 0.1437, 0, 0.0717], ["Zr", "4i", 0.499, 0, 0.2177], ["N", "2a", 0, 0, 0], ["Se", "2c", 0, 0, 0.5], ["Se", "4i", 0.3295, 0, 0.1782], ["Se", "4i", 0.3352, 0, 0.6619]], "relaxed_in": "r²SCAN", "starting_structure": "a calculated one from the Alexandria database"}, "ground_state": {"method": "r²SCAN", "program": "our DFT code", "energy_above_hull_meV_per_atom": 98, "magnetic_order": "none"}, "notes_on_the_results": {"notes": ["Within 1.5 eV of the Fermi level the density of states, per eV and atom and averaged over about 0.1 eV, is highest (0.53) at the upper end of that range. Within 1.5 eV of the Fermi level it is lowest (0.22) at +0.25 eV."]}, "run_times": {"this_property": ["Our DFT code, r²SCAN single point with density of states (10 atoms, 500 k-points, 3,249-point k-mesh for the density of states): 76 s on 16 vCPUs (AMD EPYC)."]}}